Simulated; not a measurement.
{"formula": "AcO(NO3)", "space_group": "Pmmn", "property": "spin–orbit splittings at the band edges", "method": {"name": "r²SCAN with spin–orbit coupling", "program": "dft", "known_error": "In our tests on 11 semiconductors with no atom heavier than tellurium, r²SCAN's split-off energies were typically 5% under the measured ones (in Carrier and Wei, arXiv:cond-mat/0403409), while its gaps are usually too narrow, and its spin splittings have had only one test against measurement (Sakano et al., arXiv:1205.3005)."}, "notes": ["The bands, and so the gap, were made self-consistent with spin–orbit coupling, with no atom moved.", "The crystal has an inversion, which with time reversal keeps every level twofold, so no band's spins are split.", "Coordinates of k are in the reciprocal axes of the conventional cell.", "The remaining notes are on the crystal's structure and ground state.", "The gap in r²SCAN is typically 20 to 30% too narrow, by our tests."], "values": {"r²SCAN_gap_without_the_coupling_eV": 2.85, "r²SCAN_gap_with_the_coupling_eV": 2.84, "valence_top_at": "zone-boundary point k = (0, 0, 0.5)", "conduction_bottom_at": "near k = (0, 0.06, 0)", "valence_spin_splitting_meV": 0, "valence_spin_splitting_coefficient_α_eV_Å": 0, "conduction_spin_splitting_meV": 0, "conduction_spin_splitting_coefficient_α_eV_Å": 0}, "structure": {"origin_choice": 2, "cell": {"a": 4.211, "b": 4.837, "c": 8.225}, "sites": [["Ac", "2a", 0.25, 0.25, 0.136], ["N", "2a", 0.25, 0.25, 0.6274], ["O", "2a", 0.25, 0.25, 0.4783], ["O", "2b", 0.25, 0.75, 0.0267], ["O", "4e", 0.25, 0.0269, 0.706]], "relaxed_in": "r²SCAN", "starting_structure": "a calculated one, made by putting other elements into a structure from the Materials Project or the Crystallography Open Database and relaxing it with the learned potential PET-OMat"}, "ground_state": {"method": "r²SCAN", "program": "dft", "energy_above_hull_meV_per_atom": 0, "magnetic_order": "none"}, "notes_on_the_results": {"notes": ["Without the coupling, neither edge is a threefold level that lies clear of the other bands, so no split-off energy is given."]}, "run_times": {"this_property": ["r²SCAN+SOC single point with band energies (12 atoms, 72 k-points, with a search for the band edges over many further k-points): 1.9 min on 16 vCPUs (Intel Xeon)."]}}